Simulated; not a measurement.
{"film": "Ni", "face": "Ni(111)", "precursor": "Ni(Me-amd)2", "co_reactants": ["chd"], "abbreviations": {"HMe-amd": "N,N'-dimethylacetamidine, C4H10N2", "Me-amd": "N,N'-dimethylacetamidinate, C4H9N2", "chd": "1,3-cyclohexadiene, C6H8", "C6H6": "benzene, C6H6"}, "about": "A calculated cycle of thermal atomic layer deposition (ALD), in growth on one face of the film itself, so it says nothing of nucleation on another material. Its values are calculated, and use a measurement only where they say so. The precursor and the process may never have been tried, and volatility wasn't calculated. * marks an adsorbed species, (g) a gas and (s) a solid. Formulas show which atoms are joined, and no multiple bonds.", "caveat": "In rev-vdW-DF2's tests of this slab with Cl, CO and an adatom, a finer k-mesh than the energies' moved an energy of adsorption by up to 0.01 eV (0.8%), a wider cell (where the site was the same) by 0.007 eV (0.4%), and more held layers by 0.01 eV (0.6%), where the percentages are of those energies' mean size. r²SCAN+rVV10 makes the clean slab a stronger magnet than rev-vdW-DF2 does (0.81 μB an atom against 0.65), and can stand apart on it: counted from CH₄ and H₂, it puts a C atom 0.48 eV higher, against at most 0.13 on the pure metals without spin.", "series": ["Thermal ALD on Ni(111) with chd, in which the metal's precursor changes", "Thermal ALD on Ni(111) from Ni(Me-amd)2, in which the co-reactant changes", "Thermal ALD from Ni(Me-amd)2 and chd, in which the film or its face changes"], "conditions": "Ni(Me-amd)2 at 10 Pa for 2 s, then chd at 100 Pa for 10 s, each followed by 5 s in vacuum.", "method": {"slab": "The slab was cut from the crystal at rev-vdW-DF2's lattice (a = 3.497 Å), and is 6.1 Å thick, with its lowest 50% of atoms held. It's a magnet in rev-vdW-DF2, with up to 0.7 μB on an atom, and the learned potentials that proposed its structures take no spin.", "dft": "Plane-wave PAW DFT in our DFT code. Each adsorbed fragment and each step was calculated alone on a slab about 11 to 14 Å wide. Learned potentials proposed poses and paths, and rev-vdW-DF2 gave the structures and the adsorbates' harmonic vibrations. r²SCAN+rVV10, optB88-vdW and RPBE are single points on those. optB88-vdW is close kin to rev-vdW-DF2, so their agreement shows little. RPBE has no dispersion, and can leave a molecule unbound on those structures, which acts as a false barrier to its landing, so its kinetics means little for bulky precursors.", "network": "The steps were listed by rule: the loss of each ligand, the scissions of small fragments, chosen transfers of H and of ligands, and the ways to volatile products. A step outside that list may be faster. A metal complex or silane that any of our cycles doses is taken only in the pose in which it lands, even where a step makes it on the face. Some have a form that is lower by 0.2 to about 2 eV, so such a step can be far too slow. A larger ligand breaks down only by the one or two routes that a rough search with the learned potential PET-MAD found easiest, and takes H in one order. That choice matters: for one Ru precursor, adding other cycles' carbon fragments cut the growth 7 to 600 times, and the precursor's own deposition thousands of times.", "rates": "Harmonic transition-state theory, on the adsorbates' own modes less a saddle's lowest, with those under 50 cm⁻¹ raised to that, and ideal gases with their full entropy. There's no tunnelling, and equivalent paths count once. Diffusion and a molecule's landing in its adsorbed state are assumed to have no barrier. An atom joins or leaves a solid, with no barrier, as a bare adatom. On a flat face a lone one usually lies well above the solid, so the last ligand may leave more easily at a real step or island. A metal atom can also do so with one of the face's O, as at a kink, and in a further run with one halogen. Either can give etching, which may or may not be real. Where DFT's layers of a compound film's own elements, or of Al or Zn, gather into islands, atoms also pass straight between those and the solids, which can speed etching as well as growth, though a step's values are a lone adatom's. Other atoms first have to leave theirs.", "simulation": "Our own mean-field rate equations, with 15 sites a nm² and nothing fitted to measurements, ran from the clean face for up to 100 cycles. Residues can go on building up for thousands, so even a growth that isn't marked as still changing may later fall, or stop. By-products never return, one with a metal, Si or B but no C or H leaves no faster than its vapour pressure in that functional allows (where it isn't also a reactant, and the calculated solids and 100 Pa of O2 can make it up; RPBE's is often many powers of ten above the others', and can give false etching), and the face keeps its structure. In a cycle, residues stay on top and block the face, and a solid that their chemical potentials favour is only noted. The precursor was also run by itself, on the steps that all its cycles on this face share, and once more with its metal's carbides, nitrides, oxides and phosphides free to grow and one atomic layer of the film within reach. Any carbon of its own can also become graphite, with no barrier, in a third such run, and in no other. In those three its own O, and its N except on a nitride, are crowded as its other fragments are. No other solid has a surface of its own, so the model can miss the growth of an oxide that ends a real window. The cycles ended sooner only where they repeated exactly, or were very slow to integrate. Any others are marked as still changing if their deposit varied by over 5% plus 0.005 atoms a nm² in the last 30, unless they swing. A swing's mean can depend on the time steps. Bare foreign adatoms that are under 1e-20 a site name no solid, unless the face also holds islands of them, or bare carbon chains.", "crowding": "A fragment's binding weakens as in DFT's layers of it, or of one with the same two or more atoms other than H, and steeply beyond the densest, which a small cell can make too sharp for a large ligand. Any other, and NH3, is raised by the layer's spreading pressure times its van der Waals footprint, and if it's volatile by at most its binding. Any attraction in DFT's layers is left out, unless single atoms gather into islands. A gas with a calculated vapour pressure counts as volatile above 1e-4 Pa, a sharp switch that can itself start or stop the growth. Only this cycle's own layers lend their curves, so another cycle on this face may crowd the same fragment differently. A molecule that may lie on top of the layer takes almost no room, so one that evaporates slowly can pile up past a layer. A metal complex's saddle is raised as its reactants are, and any other by the mean of its two sides. There are no hydrogen bonds between unlike species, so NH3 and H2O are hindered too much. In 5678 of our rev-vdW-DF2 calculations of a fragment or a saddle in a layer of another, made after this rule was chosen, the mean rise was 0.52 eV, and 0.80 eV by this rule, whose mean error was 0.50 eV (77% of the rises' mean size). 40% of those layers were of O, CO, Cl or F, and 75% on pure metals. A full layer can jam, since a step's products need their whole size in it, which can give a false lack of growth. Growth can be very sensitive to those sizes: making one residue 7% smaller cut one cycle's a hundredfold, and giving fragments that differ only in H their own sizes, in place of one, moved some onsets by over 200 K, in several functionals alike. The model also assumes that H crowds only H, that bare metal atoms crowd only each other, that a co-reactant's own O, N, halogen, Si, B, Al or Zn species crowd only each other (but for O beside a halide or oxide precursor), and that all the rest crowd each other. In DFT's layers those groups do crowd each other. The assumption stands in for a real layer's defects and for reactions on top of it, so the groups' amounts can add up to more than a real face holds. One further run has a single group. Where a layer was calculated in two cells, and its lone fragment binds more strongly in the wider one than in the narrower, that gain is left out, as is any smaller repulsion."}, "checks_against_measurements": ["This model missed our pass mark against published processes (70% of each outcome right, and temperatures within 50 K, better than guessing their median and 75% in order). So did an earlier version, whose cases guided its changes. It ran at its own doses, on flat faces, and is fitted to no case, but wasn't built blind to any. Growth counted, self-limited or not, at any temperature that the paper tried, unless one foreign solid stayed favoured. The figures are rev-vdW-DF2's. Its new cases are too few for a pass. Of 6 processes that grew the metal, it grew it in 3, but all of those are just old cases with one more dose. In 6 that grew an oxide or a nitride, it grew no metal, but nothing else either. For 7 precursors, its temperatures of decomposition were a mean 219 K from the published ones (42% of the absolute temperature; +162 K with its sign), or 120 K (23%; +40 K) if their carbon can become graphite, against 85 K for guessing their median. Many of the published ones are only upper bounds, and one is disputed. On the old cases, which are no test of the changes, it grew the metal in 19 of the 24 that did (RPBE in 4, and rev-vdW-DF2 in 2 if every adsorbate crowds every other), and wrongly in 3 of the 11 that didn't. It was off by 78 K (16%; +58 K) in 18 lowest reported temperatures of growth, against 47 K for guessing, and by 267 K (50%; +255 K) in 8 of decomposition, or 126 K (24%; +37 K) with graphite, against 86 K. Temperatures outside 50 to 650 °C count as those ends, and without graphite 9 of the 15 precursors didn't decompose below 650 °C. Most of the processes that grew the metal burn the ligands of Ru, Rh or Ir, and none confirms the model's growth from a chloride, or of a silicide or an aluminide.", "The model also missed our pass mark on published processes for Co, Cu, Ni, Pt, W and four nitrides, with no silicide or aluminide among them. They were listed beforehand, but the model was then changed after runs on closely related cycles, and a few weren't calculated. In rev-vdW-DF2 it grew the metal in 13 of 15 that did (7 if every adsorbate crowds every other, and 4 in RPBE), though two of those were only a Cu precursor's own decomposition. The count stayed at 13 until more of nitrogen's steps were added, which made it 14, but that came after these results had been seen, so the gain is no test. It grew the metal in just 2 of 12 more that had been set aside as poorer tests. It grew a conducting nitride in 2 of 10 that did, and only from 450 °C. Of 28 that gave an oxide, another nitride or nothing, it wrongly grew the conductor in 11 (4 with that crowding), and nothing in 14. With O₂ or O₃ as the only co-reactant, all 12 processes of Co, Cu, Ni and W really gave oxides, but it gave the metal in 7. It was off by a mean 122 K (23% of the absolute temperature; +89 K with its sign) in 11 lowest reported temperatures of growth, most of all on the nitrides, against 79 K for guessing their median. In 11 temperatures of decomposition, many only bounds and none on Cu or Ni, it was off by 264 K (51%; +264 K), or 135 K (26%; +84 K) with graphite, against 66 K. Those figures count as 650 °C the 2 that didn't grow below that, and the 7 that didn't decompose (1 with graphite).", "Against the tabulated enthalpies of 26 whole reactions of 12 precursors (halides, carbonyls and RuO₄), for each molecule of precursor, the mean absolute error was 1.57 eV (47% of the mean size) in rev-vdW-DF2, 1.59 (47%) in r²SCAN+rVV10, 1.94 (57%) in optB88-vdW and 1.76 (52%) in RPBE. Every one was too far uphill in every method, so the methods' spread doesn't show this error. VASP repeated three of them in all but RPBE, and was a further 0.05 to 0.36 eV uphill (2% to 13% of the error). In rev-vdW-DF2, 93 differences between them of over 0.3 eV (5.1 on average) were 15% off, and 95% had the right sign. So rev-vdW-DF2 missed our pass mark (0.5 eV and 15%). For 3 that burn two precursors' ligands, the mean absolute error was 5.53 eV (8.9% of the mean size) in rev-vdW-DF2, 4.46 (7.1%) in r²SCAN+rVV10, 5.67 (9.1%) in optB88-vdW and 4.88 (7.8%) in RPBE. So rev-vdW-DF2 missed our pass mark (the same).", "Against 15 barriers of small molecules on Ru, Rh, Ir and NiAl, derived from measurements (three are those of functionals that match molecular beams, one of them RPBE), the mean absolute error was 0.41 eV (46% of the mean size) in rev-vdW-DF2, 0.50 (55%) in r²SCAN+rVV10, 0.35 (39%) in optB88-vdW and 0.16 (18%) in RPBE. On average rev-vdW-DF2 put the 7 from the gas 0.56 eV (77%) too low, the 5 splittings on the surface 0.29 eV (31%) too low and the 3 recombinations 0.28 eV (22%) too high. In rev-vdW-DF2, 29 differences between them of over 0.2 eV (0.87 on average) were 58% off, and 86% had the right sign. So rev-vdW-DF2 missed our pass mark (0.2 eV and 25%, with differences under 50% off and 85% right in sign). RPBE met it. Trends between faces are barely tested. No measured case had a halogen, a precursor or a large ligand, or was on Mo or a silicide.", "Against 9 binding energies of H, O and small molecules on Ru, Rh and Ir, derived from measurements, the mean absolute error was 0.33 eV (29% of the mean size) in rev-vdW-DF2, 0.49 (43%) in r²SCAN+rVV10, 0.33 (29%) in optB88-vdW and 0.29 (25%) in RPBE. In rev-vdW-DF2, all of them were too strong. RPBE's error is mostly that of NH₃ and two alkanes, which it binds too weakly or not at all. In rev-vdW-DF2, 7 differences between them of over 0.2 eV (0.61 on average) were 25% off, and 100% had the right sign. So rev-vdW-DF2 missed our pass mark (0.2 eV and 25%, with differences under 50% off and 85% right in sign). Trends between faces are barely tested. No measured case had a halogen, a precursor or a large ligand, or was on Mo or a compound."], "this_network": {"fragments": 85, "steps": {"with a saddle": 117}, "layers": 12}, "how_steps_are_given": "Each functional's list is the reaction energy and the barrier (electronic, in eV), and log10 of the rate constant per second at 200, 300 and 400 °C. All are for the bare face, and count from reactants that lie apart, so crowding changes them. A rate is the constant times each reactant's coverage, and a landing's is for one site at its dose's pressure. The bonds and the prefactor are rev-vdW-DF2's, and the prefactor goes with the electronic barrier at 300 °C. The lists of fastest steps rank only scissions, chosen transfers and desorption, and not additions or most other reverse steps, which may be faster.", "cycle": {"simulation": "rev-vdW-DF2's at 350 °C", "outcome": "self-limited growth, with solid C favoured", "its last cycle's balance for each Ni atom, to two figures, without traces but with side reactions, which an endless supply of gas can make huge": "Ni(Me-amd)2(g) + 7.3e+07 chd(g) → Ni(s) + 1.1 cyclo[CH2CH2CH2CH2CHCH](g) + 7.3e+07 C6H6(g) + 25 C2H4(g) + 4 HCN(g) + 7.3e+07 H2(g) + 4.3 CH4(g)", "route": "One closed route along that cycle's net flows, for one unit of Ni. Others run beside it, so its net reaction needn't be the balance.", "net": {"reaction": "Ni(Me-amd)2(g) + 3 chd(g) → Ni(s) + 3 C6H6(g) + 2 C2H4(g) + 4 HCN(g) + 6 H2(g)", "electronic energy, and free energy at 200, 300 and 400 °C with each gas at 1 bar, in eV": {"rev-vdW-DF2": [6.55, -2.24, -3.72, -5.21], "r²SCAN+rVV10": [7.49, -1.29, -2.77, -4.26], "optB88-vdW": [6.13, -2.65, -4.13, -5.62], "RPBE": [4.77, -4.01, -5.49, -6.98]}, "agreement": "The functionals agree on the sign at 300 °C, where they differ by up to 2.72 eV, or 68% of its mean size.", "by_other_methods": {"about": "Enthalpy at 298 K, partly from measurement. The gases and the solid's free atoms are in each method, in Gaussians, with rev-vdW-DF2's vibrations. The atoms condense by their elements' measured enthalpies of sublimation (CRC Handbook, 2000), and a compound forms from its elements in rev-vdW-DF2. It has no spin–orbit coupling, whose lowering of a heavy atom would put deposition further downhill. No rate or simulation uses it. Against the tabulated enthalpies of 12 reductions of gaseous halides and oxides by H₂, the mean absolute error was 0.46 eV (20% of the mean size) in ωB97M-V, 0.55 (23%) in ωB97M(2) and 0.35 (15%) in CCSD(T). So ωB97M-V missed our pass mark (0.5 eV and 15%). On the 26 reactions by which the slabs' methods were checked, the mean absolute error was 0.72 eV (21% of the mean size) in ωB97M-V, 0.85 (25%) in ωB97M(2) and 0.32 (9.4%) in CCSD(T). On the 3 that burn ligands, the mean absolute error was 1.68 eV (2.7% of the mean size) in ωB97M-V, 1.68 (2.7%) in ωB97M(2) and 0.32 (2.1%) in CCSD(T) (on the 1 that gave a value). No scored case had Rh or Ir. The double hybrid ωB97M(2) can break down on Ni and Co complexes: it gives 4.0 eV for Ni(CO)4 → Ni + 4 CO, over twice CCSD(T)'s 1.9. No scored case had Co.", "enthalpy_at_25_°C_eV": {"CCSD(T)": 4.6, "ωB97M-V": 4.59, "ωB97M(2)": 5.17}}}, "doses": [{"dose": "Ni(Me-amd)2", "sum": "Ni(Me-amd)2(g) → Ni(s) + CCHCHC* + 4 HCN(g) + 6 H2(g)", "steps": [{"step": "Ni(Me-amd)2(g) → Ni(Me-amd)2*", "rev-vdW-DF2": [-3.37, 0.0, 3.7, 3.7, 3.7], "r²SCAN+rVV10": [-3.81, 0.0, 3.7, 3.7, 3.7], "optB88-vdW": [-3.37, 0.0, 3.7, 3.7, 3.7], "RPBE": [0.29, 0.29, -11.0, -10.4, -9.9]}, {"step": "Ni(Me-amd)2* → Ni(CH3NC(CH3)NCH2)(Me-amd)* + H*", "rev-vdW-DF2": [-0.22, 0.6, 8.1, 9.0, 9.6], "r²SCAN+rVV10": [-0.15, 0.65, 7.5, 8.5, 9.2], "optB88-vdW": [-0.14, 0.7, 7.0, 8.1, 8.9], "RPBE": [-0.05, 0.75, 6.5, 7.7, 8.5], "bonds_at_the_saddle": "C–H 1.52 Å", "log10_prefactor": 14.3}, {"step": "Ni(CH3NC(CH3)NCH2)(Me-amd)* → Ni(Me-amd)* + CH3NC(CH3)NCH2*", "note": "Its top is the highest of several saddles.", "rev-vdW-DF2": [0.31, 0.99, 4.6, 6.4, 7.7], "r²SCAN+rVV10": [0.08, 0.76, 7.0, 8.5, 9.5], "optB88-vdW": [0.18, 0.97, 4.9, 6.7, 7.9], "RPBE": [-0.65, 0.55, 9.3, 10.3, 11.1], "bonds_at_the_saddle": "Ni–N 2.63 Å", "log10_prefactor": 15.2}, {"step": "Ni(Me-amd)* → Ni* + Me-amd*", "rev-vdW-DF2": [0.19, 0.41, 8.8, 9.5, 10.0], "r²SCAN+rVV10": [0.18, 0.51, 7.7, 8.6, 9.3], "optB88-vdW": [0.21, 0.4, 8.9, 9.6, 10.1], "RPBE": [0.19, 0.33, 9.6, 10.2, 10.6], "bonds_at_the_saddle": "Ni–N 3.47 Å", "log10_prefactor": 13.1}, {"step": "Me-amd* → CH3NC(CH3)NCH2* + H*", "rev-vdW-DF2": [-0.19, 0.55, 8.7, 9.5, 10.1], "r²SCAN+rVV10": [-0.1, 0.64, 7.8, 8.7, 9.4], "optB88-vdW": [-0.12, 0.65, 7.6, 8.6, 9.3], "RPBE": [-0.04, 0.69, 7.3, 8.3, 9.1], "bonds_at_the_saddle": "C–H 1.52 Å", "log10_prefactor": 14.4}, {"step": "CH3NC(CH3)NCH2* → CH3NC(CH3)NCH* + H*", "times": "2", "rev-vdW-DF2": [-0.09, 0.57, 8.6, 9.4, 10.0], "r²SCAN+rVV10": [-0.03, 0.6, 8.2, 9.1, 9.8], "optB88-vdW": [0.01, 0.68, 7.4, 8.5, 9.2], "RPBE": [0.04, 0.68, 7.4, 8.5, 9.2], "bonds_at_the_saddle": "C–H 1.62 Å", "log10_prefactor": 14.4}, {"step": "CH3NC(CH3)NCH* → CH3NC(CH3)NC* + H*", "times": "2", "rev-vdW-DF2": [-0.38, 0.49, 9.2, 9.9, 10.4], "r²SCAN+rVV10": [-0.22, 0.64, 7.6, 8.6, 9.3], "optB88-vdW": [-0.38, 0.5, 9.0, 9.8, 10.3], "RPBE": [-0.53, 0.31, 11.1, 11.5, 11.7], "bonds_at_the_saddle": "C–H 1.45 Å", "log10_prefactor": 14.2}, {"step": "CH3NC(CH3)NC* → CH2NC(CH3)NC* + H*", "times": "2", "rev-vdW-DF2": [0.06, 0.78, 5.8, 6.9, 7.8], "r²SCAN+rVV10": [0.16, 0.83, 5.2, 6.5, 7.4], "optB88-vdW": [0.13, 0.89, 4.6, 6.0, 6.9], "RPBE": [0.33, 1.03, 3.2, 4.8, 5.9], "bonds_at_the_saddle": "C–H 1.54 Å", "log10_prefactor": 13.8}, {"step": "CH2NC(CH3)NC* → CHNC(CH3)NC* + H*", "times": "2", "rev-vdW-DF2": [-0.18, 0.5, 9.0, 9.7, 10.2], "r²SCAN+rVV10": [-0.24, 0.44, 9.7, 10.3, 10.7], "optB88-vdW": [-0.07, 0.62, 7.7, 8.7, 9.4], "RPBE": [-0.06, 0.67, 7.2, 8.3, 9.0], "bonds_at_the_saddle": "C–H 1.64 Å", "log10_prefactor": 14.1}, {"step": "CHNC(CH3)NC* → CNC(CH3)NC* + H*", "times": "2", "rev-vdW-DF2": [-0.72, 0.18, 13.0, 13.1, 13.1], "r²SCAN+rVV10": [-0.7, 0.17, 13.0, 13.1, 13.1], "optB88-vdW": [-0.7, 0.22, 12.5, 12.8, 12.9], "RPBE": [-0.85, 0.03, 13.0, 13.1, 13.1], "bonds_at_the_saddle": "C–H 1.44 Å", "log10_prefactor": 14.6}, {"step": "CNC(CH3)NC* → CNC(CH2)NC* + H*", "times": "2", "rev-vdW-DF2": [0.64, 1.73, -4.0, -1.2, 0.9], "r²SCAN+rVV10": [0.63, 1.79, -4.7, -1.7, 0.4], "optB88-vdW": [0.65, 1.74, -4.2, -1.3, 0.8], "RPBE": [0.76, 2.08, -7.8, -4.3, -1.8], "bonds_at_the_saddle": "C–H 1.83 Å", "log10_prefactor": 14.0}, {"step": "CNC(CH2)NC* → CH2CNC* + CN*", "times": "2", "rev-vdW-DF2": [0.76, 1.44, -1.5, 1.1, 2.8], "r²SCAN+rVV10": [0.4, 1.38, -0.8, 1.6, 3.3], "optB88-vdW": [0.84, 1.5, -2.1, 0.6, 2.4], "RPBE": [1.3, 1.95, -6.9, -3.4, -0.9], "bonds_at_the_saddle": "C–N 1.92 Å", "log10_prefactor": 13.8}, {"step": "CH2CNC* → CH2C* + CN*", "times": "2", "rev-vdW-DF2": [-0.59, 0.42, 9.3, 10.0, 10.6], "r²SCAN+rVV10": [-0.79, 0.41, 9.4, 10.2, 10.7], "optB88-vdW": [-0.61, 0.4, 9.5, 10.2, 10.7], "RPBE": [-0.59, 0.4, 9.5, 10.3, 10.8], "bonds_at_the_saddle": "N–C 1.84 Å", "log10_prefactor": 13.7}, {"step": "CH2C* → CHC* + H*", "times": "2", "rev-vdW-DF2": [-0.03, 0.84, 5.4, 6.7, 7.6], "r²SCAN+rVV10": [-0.11, 0.75, 6.3, 7.5, 8.3], "optB88-vdW": [0.08, 0.96, 4.1, 5.6, 6.7], "RPBE": [0.16, 1.01, 3.6, 5.2, 6.4], "bonds_at_the_saddle": "C–H 1.34 Å", "log10_prefactor": 14.1}, {"step": "2 CHC* → CCHCHC*", "rev-vdW-DF2": [-0.29, 1.1, 1.1, 3.2, 4.6], "r²SCAN+rVV10": [-0.21, 1.11, 1.0, 3.1, 4.5], "optB88-vdW": [-0.34, 1.11, 1.0, 3.1, 4.6], "RPBE": [-0.37, 1.12, 0.9, 3.0, 4.5], "bonds_at_the_saddle": "C–C 1.98 Å", "log10_prefactor": 12.8}, {"step": "CN* + H* → HCN*", "times": "4", "rev-vdW-DF2": [-0.07, 1.0, 3.3, 5.2, 6.5], "r²SCAN+rVV10": [0.06, 1.1, 2.3, 4.3, 5.7], "optB88-vdW": [-0.07, 1.02, 3.1, 5.0, 6.3], "RPBE": [-0.09, 1.0, 3.3, 5.2, 6.5], "bonds_at_the_saddle": "C–H 1.66 Å", "log10_prefactor": 13.9}, {"step": "HCN* → HCN(g)", "times": "4", "rev-vdW-DF2": [1.7, 1.7, -0.9, 2.2, 4.3], "r²SCAN+rVV10": [1.92, 1.92, -3.2, 0.3, 2.7], "optB88-vdW": [1.55, 1.55, 0.7, 3.5, 5.4], "RPBE": [0.83, 0.83, 8.3, 9.8, 10.8], "log10_prefactor": 17.1}, {"step": "2 H* → H2*, with no saddle by assumption", "times": "6", "note": "Many starts of H2* fell apart as they relaxed on the learned potential PET-MAD, so the simulation lets it split and rejoin with no saddle, beside any path that has one. DFT didn't test that.", "reaction_energy_eV": {"rev-vdW-DF2": 0.82, "r²SCAN+rVV10": 0.85, "optB88-vdW": 0.79, "RPBE": 0.76}}, {"step": "H2* → H2(g)", "times": "6", "rev-vdW-DF2": [0.26, 0.26, 11.8, 12.2, 12.4], "r²SCAN+rVV10": [0.35, 0.35, 10.9, 11.4, 11.7], "optB88-vdW": [0.2, 0.2, 12.5, 12.7, 12.9], "RPBE": [0.0, 0.0, 13.0, 13.1, 13.1], "log10_prefactor": 14.4}, {"step": "Ni* → Ni(s)", "reaction_energy_eV": {"rev-vdW-DF2": -1.17, "r²SCAN+rVV10": -1.26, "optB88-vdW": -1.11, "RPBE": -1.05}}]}, {"dose": "chd", "sum": "3 chd(g) + CCHCHC* → 3 C6H6(g) + 2 C2H4(g)", "steps": [{"step": "chd(g) → chd*", "times": "3", "rev-vdW-DF2": [-1.8, 0.0, 5.0, 4.9, 4.9], "r²SCAN+rVV10": [-1.96, 0.0, 5.0, 4.9, 4.9], "optB88-vdW": [-1.71, 0.0, 5.0, 4.9, 4.9], "RPBE": [-0.13, 0.0, 1.4, 1.3, 1.2]}, {"step": "chd* → cyclo[CH2CHCHCHCHCH]* + H*", "times": "3", "rev-vdW-DF2": [-0.55, 0.15, 12.5, 12.6, 12.6], "r²SCAN+rVV10": [-0.64, 0.11, 12.8, 12.9, 12.9], "optB88-vdW": [-0.47, 0.26, 11.3, 11.6, 11.8], "RPBE": [-0.35, 0.3, 10.8, 11.2, 11.5], "bonds_at_the_saddle": "C–H 1.38 Å", "log10_prefactor": 13.8}, {"step": "cyclo[CH2CHCHCHCHCH]* → C6H6* + H*", "times": "3", "rev-vdW-DF2": [-0.71, 0.34, 10.5, 11.0, 11.3], "r²SCAN+rVV10": [-0.61, 0.44, 9.4, 10.1, 10.5], "optB88-vdW": [-0.66, 0.44, 9.5, 10.1, 10.6], "RPBE": [-0.56, 0.48, 9.0, 9.7, 10.3], "bonds_at_the_saddle": "C–H 1.47 Å", "log10_prefactor": 14.0}, {"step": "C6H6* → C6H6(g)", "times": "3", "rev-vdW-DF2": [1.79, 1.79, -2.1, 1.2, 3.5], "r²SCAN+rVV10": [1.88, 1.88, -3.1, 0.4, 2.8], "optB88-vdW": [1.63, 1.63, -0.4, 2.6, 4.7], "RPBE": [0.01, 0.01, 13.0, 13.1, 13.1], "log10_prefactor": 16.9}, {"step": "CCHCHC* → 2 CHC*", "rev-vdW-DF2": [0.29, 1.38, -0.5, 2.0, 3.8], "r²SCAN+rVV10": [0.21, 1.32, 0.2, 2.5, 4.2], "optB88-vdW": [0.34, 1.45, -1.2, 1.4, 3.3], "RPBE": [0.37, 1.49, -1.6, 1.1, 3.0], "bonds_at_the_saddle": "C–C 1.98 Å", "log10_prefactor": 14.2}, {"step": "CHC* + H* → C2H2*", "times": "2", "rev-vdW-DF2": [-0.31, 0.82, 5.1, 6.6, 7.7], "r²SCAN+rVV10": [-0.29, 0.84, 4.9, 6.5, 7.6], "optB88-vdW": [-0.34, 0.83, 4.9, 6.5, 7.6], "RPBE": [-0.39, 0.85, 4.8, 6.3, 7.5], "bonds_at_the_saddle": "C–H 1.77 Å", "log10_prefactor": 13.8}, {"step": "C2H2* + H* → CH2CH*", "times": "2", "rev-vdW-DF2": [0.68, 0.93, 3.0, 4.7, 6.0], "r²SCAN+rVV10": [0.66, 0.91, 3.1, 4.8, 6.0], "optB88-vdW": [0.59, 0.93, 3.0, 4.7, 6.0], "RPBE": [0.53, 0.88, 3.4, 5.1, 6.3], "bonds_at_the_saddle": "C–H 1.27 Å", "log10_prefactor": 12.9}, {"step": "CH2CH* + H* → C2H4*", "times": "2", "rev-vdW-DF2": [-0.02, 0.58, 7.2, 8.3, 9.1], "r²SCAN+rVV10": [-0.04, 0.58, 7.2, 8.4, 9.1], "optB88-vdW": [-0.08, 0.58, 7.1, 8.3, 9.1], "RPBE": [-0.13, 0.57, 7.3, 8.4, 9.2], "bonds_at_the_saddle": "C–H 1.75 Å", "log10_prefactor": 13.4}, {"step": "C2H4* → C2H4(g)", "times": "2", "rev-vdW-DF2": [1.1, 1.1, 5.0, 7.0, 8.3], "r²SCAN+rVV10": [1.29, 1.29, 3.0, 5.3, 6.9], "optB88-vdW": [1.01, 1.01, 5.9, 7.8, 9.0], "RPBE": [0.24, 0.24, 13.0, 13.1, 13.1], "log10_prefactor": 16.7}]}]}, "competing_reactions": {"fastest_steps_of_each_reactant_and_ligand": {"Ni(Me-amd)2*": [{"step": "Ni(Me-amd)2* → Ni(CH3NC(CH3)NCH2)(Me-amd)* + H*", "values": "as above"}, {"step": "Ni(Me-amd)2* → Ni(Me-amd)* + Me-amd*", "rev-vdW-DF2": [0.27, 0.94, 5.5, 7.3, 8.5], "r²SCAN+rVV10": [0.03, 0.78, 7.2, 8.7, 9.7], "optB88-vdW": [0.16, 0.85, 6.5, 8.1, 9.2], "RPBE": [-0.67, 0.32, 12.1, 12.7, 13.1], "bonds_at_the_saddle": "Ni–N 2.97 Å", "log10_prefactor": 15.6}, {"step": "Ni(Me-amd)2* + H* → Ni(Me-amd)* + HMe-amd*", "note": "Its top is the highest of several saddles.", "rev-vdW-DF2": [0.55, 1.54, -0.5, 2.4, 4.4], "r²SCAN+rVV10": [0.49, 1.59, -1.0, 2.0, 4.0], "optB88-vdW": [0.45, 1.5, -0.1, 2.7, 4.7], "RPBE": [-0.2, 1.07, 4.5, 6.5, 7.9], "bonds_at_the_saddle": "Ni–N 1.96 Å, N–H 1.43 Å", "log10_prefactor": 15.9}, {"step": "Ni(Me-amd)2* → Ni(Me-amd)2(g)", "rev-vdW-DF2": [3.37, 3.37, -11.2, -5.0, -0.6], "r²SCAN+rVV10": [3.81, 3.81, -15.9, -8.9, -4.0], "optB88-vdW": [3.37, 3.37, -11.2, -5.0, -0.7], "RPBE": [-0.29, 0.0, 13.0, 13.1, 13.1], "log10_prefactor": 24.6}], "chd*": [{"step": "chd* → cyclo[CH2CHCHCHCHCH]* + H*", "values": "as above"}, {"step": "chd* → chd(g)", "rev-vdW-DF2": [1.8, 1.8, -1.3, 2.0, 4.3], "r²SCAN+rVV10": [1.96, 1.96, -3.0, 0.6, 3.1], "optB88-vdW": [1.71, 1.71, -0.4, 2.7, 4.9], "RPBE": [0.13, 0.13, 13.0, 13.1, 13.1], "log10_prefactor": 17.8}], "Me-amd*": [{"step": "Me-amd* → CH3NC(CH3)NCH2* + H*", "values": "as above"}]}, "the_precursor_alone": {"about": "One dose and purge of the precursor on the clean face at 400 °C, in rev-vdW-DF2's simulation.", "gases_given_off_less_taken_up_per_nm2": {"H2(g)": 17, "HCN(g)": 9.5, "Ni(Me-amd)2(g)": -2.4, "C2H2(g)": 0.02}, "left_on_each_nm2": {"C2*": 4.7, "C*": 0.093}, "one_of_its_routes": "Ni(Me-amd)2(g) → Ni(s) + 4 HCN(g) + 7 H2(g) + 2 C2*", "steps": [{"step": "Ni(Me-amd)2(g) → Ni(Me-amd)2*", "values": "as above"}, {"step": "Ni(Me-amd)2* → Ni(CH3NC(CH3)NCH2)(Me-amd)* + H*", "values": "as above"}, {"step": "Ni(CH3NC(CH3)NCH2)(Me-amd)* → Ni(Me-amd)* + CH3NC(CH3)NCH2*", "values": "as above"}, {"step": "Ni(Me-amd)* → Ni* + Me-amd*", "values": "as above"}, {"step": "Me-amd* → CH3NC(CH3)NCH2* + H*", "values": "as above"}, {"step": "CH3NC(CH3)NCH2* → CH3NC(CH3)NCH* + H*", "times": "2", "values": "as above"}, {"step": "CH3NC(CH3)NCH* → CH3NC(CH3)NC* + H*", "times": "2", "values": "as above"}, {"step": "CH3NC(CH3)NC* → CH2NC(CH3)NC* + H*", "times": "2", "values": "as above"}, {"step": "CH2NC(CH3)NC* → CHNC(CH3)NC* + H*", "times": "2", "values": "as above"}, {"step": "CHNC(CH3)NC* → CNC(CH3)NC* + H*", "times": "2", "values": "as above"}, {"step": "CNC(CH3)NC* → CNC(CH2)NC* + H*", "times": "2", "values": "as above"}, {"step": "CNC(CH2)NC* → CH2CNC* + CN*", "times": "2", "values": "as above"}, {"step": "CH2CNC* → CH2C* + CN*", "times": "2", "values": "as above"}, {"step": "CH2C* → CHC* + H*", "times": "2", "values": "as above"}, {"step": "CHC* → C2* + H*", "times": "2", "rev-vdW-DF2": [0.51, 1.3, 1.0, 3.1, 4.7], "r²SCAN+rVV10": [0.42, 1.28, 1.2, 3.3, 4.8], "optB88-vdW": [0.53, 1.35, 0.4, 2.6, 4.2], "RPBE": [0.57, 1.35, 0.4, 2.7, 4.3], "bonds_at_the_saddle": "C–H 1.46 Å", "log10_prefactor": 14.5}, {"step": "CN* + H* → HCN*", "times": "4", "values": "as above"}, {"step": "HCN* → HCN(g)", "times": "4", "values": "as above"}, {"step": "2 H* → H2*, with no saddle by assumption", "times": "7", "values": "as above"}, {"step": "H2* → H2(g)", "times": "7", "values": "as above"}, {"step": "Ni* → Ni(s)", "values": "as above"}]}, "by_thermodynamics": {"about": "Each reactant's most favourable overall reaction by itself or with the film, whatever its rate, among the calculated solids and this network's gases, by rev-vdW-DF2's free energy at 300 °C.", "Ni(Me-amd)2": {"reaction": "Ni(Me-amd)2(g) → Ni(s) + 7/2 C(s) + 2 N2(g) + 9/2 CH4(g)", "electronic energy, and free energy at 200, 300 and 400 °C with each gas at 1 bar, in eV": {"rev-vdW-DF2": [-3.62, -7.42, -8.11, -8.79], "r²SCAN+rVV10": [-3.66, -7.45, -8.15, -8.83], "optB88-vdW": [-3.75, -7.54, -8.24, -8.92], "RPBE": [-4.39, -8.19, -8.88, -9.56]}, "agreement": "The functionals agree on the sign at 300 °C, where they differ by up to 0.77 eV, or 9% of its mean size."}, "chd": {"reaction": "chd(g) → 4 C(s) + 2 CH4(g)", "electronic energy, and free energy at 200, 300 and 400 °C with each gas at 1 bar, in eV": {"rev-vdW-DF2": [-2.61, -3.19, -3.29, -3.38], "r²SCAN+rVV10": [-2.76, -3.33, -3.44, -3.53], "optB88-vdW": [-2.65, -3.22, -3.32, -3.42], "RPBE": [-2.14, -2.71, -2.81, -2.91]}, "agreement": "The functionals agree on the sign at 300 °C, where they differ by up to 0.63 eV, or 20% of its mean size."}}, "decomposition_in_the_gas": {"method": "Single points in Gaussian bases in our DFT code, on PBE0-D3(BJ) structures, for the single steps that a search with the learned potential OrbMol-v2 found likeliest. Saddles have transition-state theory's rates, and bonds that break without one a ceiling, from rejoining at every collision. The rates are for 10 Pa of the vapour in 100 Pa of N2, and are forward ones alone, so less is lost where the products rejoin. Surfaces, chains and routes of several steps aren't counted, and can be far faster. Against 5 measured rates of silanes' and aluminium alkyls' eliminations at high pressure, the rates were off by a mean factor of 18.1 in ωB97M-V, 19.8 in PBE0-D3(BJ) and 86.0 in r²SCAN-D4. As free-energy barriers, in ωB97M-V, 8 differences between them of over 0.2 eV (0.68 on average) were 29% off, and 100% had the right sign. So ωB97M-V missed our pass mark (tenfold, with differences under 50% off and 85% right in sign). No transition metal's rate was checked, nor the slowing at low pressure. These rates aren't in the simulation.", "Ni(Me-amd)2": {"fastest_at_400_°C": "Ni(Me-amd)2 → NiH(Me-amd) + CH3NC(CH3)NCH2", "doubts": ["Some of these results are doubtful; see the notes after them."], "log10 of a ceiling on the calculated channels' forward rate per second at 200, 300 and 400 °C": {"ωB97M-V": [-7.4, -2.3, 1.3], "PBE0-D3(BJ)": [-8.8, -3.4, 0.4], "r²SCAN-D4": [-7.5, -3.5, -0.3], "ωB97M(2)": [-10.5, -4.7, -1.8], "CCSD(T)": [-9.3, -5.1, -1.8]}, "notes_on_the_results": {"doubts": ["The fastest channel, Ni(Me-amd)2 → NiH(Me-amd) + CH3NC(CH3)NCH2, needs a change of spin, so its real rate may be lower by many powers of ten.", "ωB97M-V's energy of Ni(Me-amd)2 → NiH(Me-amd) + CH3NC(CH3)NCH2 is 43 kJ/mol below CCSD(T)'s 326 (both electronic), so the main value is unsure.", "The energy of Ni(Me-amd)2 → NiH(Me-amd) + CH3NC(CH3)NCH2 by ωB97M(2) lies 43 kJ/mol outside the other functionals' 283 to 305 (all electronic). Either side may be wrong."]}}, "chd": {"fastest_at_400_°C": "chd → cyclo[CH2CHCHCHCHCH] + H", "doubts": ["A molecule with a ring or a multiple bond often falls apart fastest by a shift of hydrogen, a retro-ene step or its ring's opening, which the total lacks."], "log10 of a ceiling on the calculated channels' forward rate per second at 200, 300 and 400 °C": {"ωB97M-V": [-17.9, -11.9, -7.6], "PBE0-D3(BJ)": [-15.8, -10.2, -6.2], "r²SCAN-D4": [-14.8, -9.3, -5.4], "ωB97M(2)": [-18.4, -12.3, -7.9], "CCSD(T)": [-18.5, -12.3, -8.0]}}}}, "simulated_growth": {"about": "Simulated every 25 °C. Growth is the metal's atoms a nm² in the last cycle, and counts from 0.15. It's unlimited, as in chemical vapour deposition, if it's over 30 or if a dose of the precursor by itself still deposits over a quarter as much after 200 to 1,900 s of it, on the shared steps, which lack any traps or routes that this cycle's add. That deposit may then still be changing, by tenfold or more. What one reactant deposits otherwise is named at about that share, and etching is a net loss of the metal. Such rates assume an endless supply of gas. Self-limited growth needn't be saturated, since the cycle may clear the residues that stop a reactant by itself. A window is where growth is self-limited, the metal's share of the deposit is within 9 at.% of the film's, the precursor doesn't go on depositing with its residues, and no foreign solid is named. One is named only if it's favoured at the end of every dose (in unlimited growth, of the precursor's), among the elements and the incomplete set of compounds, nearly all binary, that were calculated. The face also has to hold over one atom a nm² of each of its foreign elements, even if only in whole ligands, so a solid may be favoured within a window too. Of several, the one that gains most for each of its atoms is named, though another may be more stable. All four functionals put every checked deposition from a halide, a carbonyl or RuO4 too far uphill, by about half of its enthalpy's mean size, so a lack of growth, or etching, may be false even where they agree.", "doubt": "The precursor's carbon has no sink in the model's main runs, so any that stays shuts the face, and limits the growth by assumption. A lack of deposition by the precursor alone, or a window's upper end, is therefore no sign that it's stable. In the other limit, if its carbon can also become graphite with no barrier, which may be too easy, the precursor alone first goes on depositing at 300 °C in rev-vdW-DF2. Only bare C atoms and chains become graphite, so any other fragments can jam the face, and delay that by over 100 K.", "rev-vdW-DF2": {"outcomes": {"50 to 125 °C": "no growth of Ni", "150 to 275 °C": "no growth of Ni, with solid C favoured", "300 to 400 °C": "self-limited growth, with solid C favoured", "425 to 650 °C": "no growth of Ni, with solid C favoured"}, "°C": [100, 150, 200, 250, 300, 350, 400], "Ni in a cycle": [0, 0, 0, 0, 0.22, 0.16, 0.15], "Ni from the precursor alone, with no sink for its carbon": [0, 0, 0, 0, 0, 0, 0], "Ni from the precursor alone, if its residues can form solids, and its carbon graphite, with no barrier": [0, 0, 0, 0.014, 0.46, 2.5, 13], "C left in broken ligands by its first dose": [12, 12, 12, 12, 11, 7.5, 9.5], "at_275_°C_where_the_cycles_give_no_growth": {"left_on_each_nm2": {"CNC(CH3)NC*": 1.6, "CHCCHCHC*": 1.1, "CCHCHC*": 0.26, "CCHCHCCHC*": 0.25}, "most_limiting_step": "CNC(CH3)NC* → CNC(CH2)NC* + H*, in the dose and purge of Ni(Me-amd)2. Its barrier on the bare face is 1.73 eV. Made ten times faster both ways, it raises the growth a few cycles later from 0.1 to 0.21, the most of 29 tried that pile up no residue. Over the last 20 of 200 more cycles the mean growth is 0.21 with that haste, and 0.1 without."}}, "r²SCAN+rVV10": {"outcomes": {"50 to 125 °C": "no growth of Ni", "150 to 275 °C": "no growth of Ni, with solid C favoured", "300 to 425 °C": "self-limited growth, with solid C favoured", "450 to 650 °C": "no growth of Ni, with solid C favoured"}, "°C": [100, 150, 200, 250, 300, 350, 400], "Ni in a cycle": [0, 0, 0, 0, 0.28, 0.69, 0.83], "Ni from the precursor alone, with no sink for its carbon": [0, 0, 0, 0, 0, 0, 0], "Ni from the precursor alone, if its residues can form solids, and its carbon graphite, with no barrier": [0, 0, 0, 0.0083, 0.18, 1.8, 8.4], "C left in broken ligands by its first dose": [15, 15, 15, 14, 12, 9.0, 9.4], "at_275_°C_where_the_cycles_give_no_growth": {"left_on_each_nm2": {"CNC(CH3)NC*": 3.6}, "most_limiting_step": "CNC(CH3)NC* → CNC(CH2)NC* + H*, in the dose and purge of Ni(Me-amd)2. Its barrier on the bare face is 1.79 eV. Made ten times faster both ways, it raises the growth a few cycles later from 0.058 to 0.17, the most of 34 tried that pile up no residue. Over the last 20 of 200 more cycles the mean growth is 0.17 with that haste, and 0.058 without."}}, "optB88-vdW": {"outcomes": {"50 to 100 °C": "no growth of Ni", "125 to 275 °C": "no growth of Ni, with solid C favoured", "300 to 425 °C": "self-limited growth, with solid C favoured", "450 to 650 °C": "no growth of Ni, with solid C favoured"}, "°C": [100, 150, 200, 250, 300, 350, 400], "Ni in a cycle": [0, 0, 0, 0, 0.39, 0.54, 0.48], "Ni from the precursor alone, with no sink for its carbon": [0, 0, 0, 0, 0.017, 0, 0], "Ni from the precursor alone, if its residues can form solids, and its carbon graphite, with no barrier": [0, 0, 0, 0.0057, 0.35, 2.0, 8.5], "C left in broken ligands by its first dose": [12, 12, 12, 12, 11, 7.1, 9.4], "at_275_°C_where_the_cycles_give_no_growth": {"left_on_each_nm2": {"CNC(CH3)NC*": 2.7, "CNC(CH2)NC*": 0.12, "CN*": 0.066, "CHCCHCHC*": 0.066}, "most_limiting_step": "CNC(CH3)NC* → CNC(CH2)NC* + H*, in the dose and purge of Ni(Me-amd)2. Its barrier on the bare face is 1.74 eV. Made ten times faster both ways, it raises the growth a few cycles later from 0.045 to 0.2, the most of 30 tried that pile up no residue. Over the last 20 of 200 more cycles the mean growth is 0.2 with that haste, and 0.045 without."}}, "RPBE": {"outcomes": {"50 to 650 °C": "no growth of Ni"}, "°C": [100, 150, 200, 250, 300, 350, 400], "Ni in a cycle": [0, 0, 0, 0, 0, 0, 0], "Ni from the precursor alone, with no sink for its carbon": [0, 0, 0, 0, 0, 0, 0], "Ni from the precursor alone, if its residues can form solids, and its carbon graphite, with no barrier": [0, 0, 0, 0, 0, 0, 0], "C left in broken ligands by its first dose": [0, 0, 0, 0, 0, 0, 0], "at_400_°C_where_the_cycles_give_no_growth": {"left_on_each_nm2": {}}}, "rev-vdW-DF2, if every adsorbate crowds every other": {"50 to 100 °C": "no growth of Ni", "125 to 275 °C": "no growth of Ni, with solid C favoured", "300 to 425 °C": "self-limited growth, with solid C favoured", "450 to 650 °C": "no growth of Ni, with solid C favoured"}}, "one_simulated_cycle": {"about": "Cycle 5 of rev-vdW-DF2's simulation at 350 °C, on each nm². Only the largest amounts are given.", "doses": [{"dose": "Ni(Me-amd)2", "gases_given_off_less_taken_up": {"H2(g)": 0.85, "HCN(g)": 0.64, "Ni(Me-amd)2(g)": -0.16}, "left_after_its_purge": {"CCHCHCCHC*": 1.9, "CHCCHCHC*": 1.3, "CCHCHC*": 0.49, "C2*": 0.21}}, {"dose": "chd", "gases_given_off_less_taken_up": {"chd(g)": -12000000, "C6H6(g)": 12000000, "H2(g)": 12000000, "C2H4(g)": 4.0, "CH4(g)": 0.7, "cyclo[CH2CH2CH2CH2CHCH](g)": 0.18, "HCN(g)": 0.0058}, "left_after_its_purge": {"CCHCHCCHC*": 1.7, "CHCCHCHC*": 1.2, "CCHCHC*": 0.58, "C2*": 0.42}}]}, "simulated_window_up_to_400_°C": {"rev-vdW-DF2": "none", "r²SCAN+rVV10": "none", "optB88-vdW": "none", "RPBE": "none", "agreement": "No functional has one.", "rev-vdW-DF2, if every adsorbate crowds every other": "none", "self-limited growth, without the window's other conditions": {"rev-vdW-DF2": "300 to 400 °C", "r²SCAN+rVV10": "300 to 400 °C", "optB88-vdW": "300 to 400 °C", "RPBE": "none"}}}